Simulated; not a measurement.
{"material": "La₂Ni₃ on Ge(001)", "family": "metallic compounds on silicon and germanium", "design": {"semiconductor": "Ge", "face": "(001)", "contact": "La2Ni3"}, "name": "La₂Ni₃ on Ge(001)", "semiconductor": "Ge", "semiconductor_face": "(001)", "contact": "La2Ni3", "contact_structure": "relaxed from COD 1540869", "contact_space_group": "Cmce", "spin": "none, so any magnetic order is left out", "terminating_element": null, "segregated_element": null, "method": "Periodic cells of alternating semiconductor and contact, each with two interfaces and its own orientation of the contact, which takes the strain. The learned potential PET-MAD chose each cell's endings and arrangement. Our DFT code then relaxed all but the semiconductor's middle in r²SCAN (PAW, 480 eV). A barrier joins r²SCAN's Fermi level to the bulk's HSE06 band edges through the electrostatic potential in that middle, with spin–orbit coupling in the valence edge. It and the interface energy are means of the cell's two interfaces. The interface energy is against the bulk semiconductor and the strained contact, whose strain energy is the learned potential's, at the chemical potentials given, which are in the middle of any range that is left free, and against the pure element for any added atoms. That with no reservoir has each cell at the potentials that favour it least, of those that the two crystals allow. A relaxation has settled once its forces are under 0.12 eV/Å and the next step promises under 0.03 eV, or once they are under 0.35 eV/Å and two steps have gained under 0.03 eV.", "check_against_measurements": {"summary": "This method failed its comparison with measurements on such contacts. Against published barriers of 12 compound contacts on Si and Ge, half of them sputtered nitrides and most with one reading, it was 0.30 eV off (root mean square). The difference between two contacts was 0.36 eV off, which is worse than the 0.26 eV of predicting none, and had the right sign in only 7 of 18 pairs that differ by 0.2 eV or more. Three of the nitrides, including the worst miss, had an amorphous layer at the interface, which the calculation lacks, but it fails without them too. SiGe and interface energies are unchecked. So these values are this method's, and aren't known to be a real contact's.", "properties": {}}, "known_limit": "In the comparison with measurements, six of the seven contacts on Ge whose electron barriers were calculated under 0.35 eV measure 0.49 to 0.60 eV. So a low calculated electron barrier on Ge, or a high one for holes, is probably not a real contact's.", "notes": ["every interface is clean and at 0 K; the search lets the outer 3 to 4 Å of each crystal mix, which for a reactive metal can take up most or all of the contact, as that may be only 11 Å thick", "the search is short and can miss the lowest arrangement, and the barriers have no image lowering or band bending", "the k-mesh is shifted to leave out the zone's centre, so states at a band's very edge aren't sampled; a negative barrier means that the Fermi level lies in the band, and its size is rough", "VASP supplied the band edges' small steps from the k-mesh to the true extrema, and the spin–orbit shift"], "caution": "Some of these results are doubtful; see the notes after them.", "electron_barrier_eV": 0.43, "hole_barrier_eV": 0.22, "hse06_band_gap_eV": 0.65, "interface_energy_J_per_m2": -1.22, "interface_energy_with_no_reservoir_J_per_m2": -0.95, "values_are": "means over the cells", "cells_without_a_result": 0, "barrier_standard_error_eV": 0.1, "barrier_standard_error_is": "from these cells' scatter", "chemical_potentials_against_the_elements_eV": {"Ge": 0.0, "La": -0.34, "Ni": -0.23}, "cells": [{"contact_face": "(111)", "contact_strains_percent": [5.3, -6.7], "area_angstrom2": 48.3, "formula": "Ge52La19Ni20", "electron_barrier_eV": 0.53, "hole_barrier_eV": 0.12, "interface_energy_J_per_m2": -1.27, "rough_electron_barriers_at_the_semiconductors_upper_and_lower_faces_from_the_field_in_its_middle_eV": [0.41, 0.66], "k_mesh": [6, 4, 1], "largest_force_eV_per_angstrom": 0.088, "relaxation_settled": true, "thickest_mixed_layer_angstrom": 5.1, "contact_atoms": 39, "contact_atoms_over_3.6_angstrom_from_the_semiconductors": 20, "structure_from_the_learned_potential": {"lattice_angstrom": [[4.013, 4.013, 0.0], [-8.027, 4.013, 0.0], [-2.541, 0.609, 41.453]], "species": ["Ni", "La", "Ni", "La", "Ge", "Ni", "La", "Ge", "Ge", "La", "Ge", "La", "Ge", "Ge", "Ge", "Ge", "Ge", "Ge", "Ge", "Ge", "Ge", "Ge", "Ge", "Ge", "Ge", "Ge", "Ge", "Ge", "Ge", "Ge", "Ge", "Ge", "Ge", "Ge", "Ge", "Ge", "Ge", "Ge", "Ge", "Ge", "Ge", "Ge", "Ge", "Ge", "Ge", "Ge", "Ge", "Ge", "Ge", "Ge", "Ge", "Ge", "Ge", "Ge", "La", "Ge", "Ge", "La", "La", "Ge", "Ge", "Ge", "La", "Ni", "Ge", "La", "Ni", "La", "Ni", "Ni", "Ni", "Ni", "La", "Ni", "La", "La", "Ni", "La", "Ni", "Ni", "Ni", "Ni", "La", "Ni", "La", "La", "Ni", "La", "Ni", "Ni", "Ni"], "cartesian_positions_angstrom": [[-6.369, 5.265, -14.614], [-3.644, 6.65, -14.249], [-2.628, 3.902, -14.24], [-1.106, 1.791, -13.56], [-6.438, 7.091, -12.86], [-4.655, 4.336, -13.042], [-0.336, 5.667, -12.91], [-2.665, 4.016, -11.806], [-6.669, 4.651, -12.068], [-4.327, 6.418, -10.413], [-1.435, 5.506, -9.998], [-0.021, 2.638, -10.0], [1.998, 4.506, -8.626], [-2.144, 3.717, -8.354], [-6.013, 4.065, -8.814], [4.022, 4.038, -7.229], [0.03, 4.049, -7.066], [-4.188, 4.027, -7.102], [-4.027, 6.066, -5.709], [0.042, 1.996, -5.697], [-0.028, 6.05, -5.66], [-2.007, 2.007, -4.257], [-2.007, 6.02, -4.257], [2.007, 2.007, -4.257], [-2.007, 4.013, -2.838], [-6.02, 4.013, -2.838], [2.007, 4.013, -2.838], [0.0, 0.0, -1.419], [0.0, 4.013, -1.419], [-4.013, 4.013, -1.419], [0.0, 2.007, 0.0], [0.0, 6.02, 0.0], [-4.013, 6.02, 0.0], [-2.007, 6.02, 1.419], [2.007, 2.007, 1.419], [-2.007, 2.007, 1.419], [-6.02, 4.013, 2.838], [2.007, 4.013, 2.838], [-2.007, 4.013, 2.838], [0.0, 4.013, 4.257], [-4.013, 4.013, 4.257], [0.0, 0.0, 4.257], [0.037, 6.018, 5.666], [-4.036, 6.016, 5.71], [-0.034, 2.009, 5.67], [-1.956, 6.076, 7.064], [-2.0, 1.99, 7.147], [1.927, 1.978, 7.123], [-1.96, 4.081, 8.48], [-6.048, 3.998, 8.587], [2.082, 3.951, 8.599], [-4.021, 4.507, 9.876], [0.057, 3.799, 10.045], [-3.949, 7.293, 10.059], [-2.137, 2.118, 10.994], [-1.182, 5.643, 11.351], [-0.14, 0.231, 12.399], [-3.864, 5.214, 12.742], [0.605, 3.399, 13.404], [-4.632, 2.398, 13.707], [-2.106, 2.344, 14.341], [-1.782, 4.862, 15.255], [-7.498, 3.727, 15.278], [0.611, 5.021, 15.883], [1.889, 2.45, 16.086], [-4.337, 3.843, 16.603], [-1.805, 5.536, 17.452], [-0.917, 2.558, 17.239], [1.866, 3.991, 17.86], [0.265, 5.509, 18.565], [-6.018, 5.396, 18.298], [-5.38, 3.178, 19.161], [-2.628, 4.306, 19.707], [-1.763, 1.488, 19.976], [-3.966, 7.365, 19.244], [0.868, 2.802, 20.445], [-5.187, 4.99, 20.664], [-4.127, 1.917, 21.472], [-1.57, 3.239, 22.03], [-3.424, 4.821, 22.335], [-1.336, 0.841, 22.237], [-5.153, 6.537, 22.542], [-6.598, 3.686, 22.861], [-1.523, 4.921, 23.878], [0.362, 2.795, 24.078], [-2.856, 2.265, 24.574], [2.964, 4.166, 24.545], [-4.053, 5.47, 25.012], [-1.469, 6.673, 25.615], [-7.196, 4.334, 25.998], [-1.168, 4.336, 26.243]]}, "structure_relaxed_in_r2scan": {"lattice_angstrom": [[4.013, 4.013, 0.0], [-8.027, 4.013, 0.0], [-2.626, 0.444, 41.501]], "species": ["Ni", "La", "Ni", "La", "Ge", "Ni", "La", "Ge", "Ge", "La", "Ge", "La", "Ge", "Ge", "Ge", "Ge", "Ge", "Ge", "Ge", "Ge", "Ge", "Ge", "Ge", "Ge", "Ge", "Ge", "Ge", "Ge", "Ge", "Ge", "Ge", "Ge", "Ge", "Ge", "Ge", "Ge", "Ge", "Ge", "Ge", "Ge", "Ge", "Ge", "Ge", "Ge", "Ge", "Ge", "Ge", "Ge", "Ge", "Ge", "Ge", "Ge", "Ge", "Ge", "La", "Ge", "Ge", "La", "La", "Ge", "Ge", "Ge", "La", "Ni", "Ge", "La", "Ni", "La", "Ni", "Ni", "Ni", "Ni", "La", "Ni", "La", "La", "Ni", "La", "Ni", "Ni", "Ni", "Ni", "La", "Ni", "La", "La", "Ni", "La", "Ni", "Ni", "Ni"], "cartesian_positions_angstrom": [[-6.341, 5.302, -14.664], [-3.554, 6.691, -14.206], [-2.568, 3.999, -14.21], [-1.082, 1.82, -13.566], [-6.396, 7.054, -12.945], [-4.693, 4.295, -13.05], [-0.264, 5.672, -12.802], [-2.651, 4.083, -11.823], [-6.662, 4.632, -11.976], [-4.417, 6.402, -10.436], [-1.464, 5.563, -9.979], [-0.068, 2.584, -9.989], [1.984, 4.37, -8.583], [-2.162, 3.734, -8.383], [-6.05, 4.079, -8.775], [4.002, 4.013, -7.189], [-0.005, 4.057, -7.063], [-4.186, 4.019, -7.095], [-4.028, 6.044, -5.689], [0.037, 2.005, -5.693], [-0.025, 6.047, -5.65], [-2.007, 2.007, -4.257], [-2.007, 6.02, -4.257], [2.007, 2.007, -4.257], [-2.007, 4.013, -2.838], [-6.02, 4.013, -2.838], [2.007, 4.013, -2.838], [0.0, 0.0, -1.419], [0.0, 4.013, -1.419], [-4.013, 4.013, -1.419], [0.0, 2.007, 0.0], [0.0, 6.02, 0.0], [-4.013, 6.02, 0.0], [-2.007, 6.02, 1.419], [2.007, 2.007, 1.419], [-2.007, 2.007, 1.419], [-6.02, 4.013, 2.838], [2.007, 4.013, 2.838], [-2.007, 4.013, 2.838], [0.0, 4.013, 4.257], [-4.013, 4.013, 4.257], [0.0, 0.0, 4.257], [0.041, 6.02, 5.654], [-4.02, 6.02, 5.708], [-0.009, 2.014, 5.663], [-1.941, 6.102, 7.055], [-1.987, 2.013, 7.112], [1.949, 1.995, 7.112], [-1.942, 4.098, 8.443], [-6.012, 4.022, 8.58], [2.105, 3.988, 8.568], [-3.966, 4.582, 9.837], [0.077, 3.747, 10.0], [-3.934, 7.312, 10.022], [-2.147, 2.139, 10.989], [-1.171, 5.509, 11.375], [-0.159, 0.195, 12.352], [-3.888, 5.144, 12.712], [0.603, 3.325, 13.352], [-4.549, 2.302, 13.71], [-2.058, 2.373, 14.37], [-1.856, 4.874, 15.262], [-7.627, 3.748, 15.235], [0.584, 5.017, 15.791], [1.867, 2.376, 16.094], [-4.344, 3.78, 16.553], [-1.82, 5.537, 17.48], [-0.909, 2.576, 17.232], [1.815, 4.033, 17.783], [0.217, 5.465, 18.635], [-5.953, 5.444, 18.326], [-5.383, 3.211, 19.169], [-2.673, 4.304, 19.718], [-1.755, 1.472, 19.981], [-3.957, 7.404, 19.185], [0.876, 2.835, 20.461], [-5.191, 5.023, 20.695], [-4.148, 1.951, 21.477], [-1.557, 3.226, 22.041], [-3.406, 4.843, 22.341], [-1.366, 0.845, 22.282], [-5.175, 6.536, 22.58], [-6.647, 3.72, 22.848], [-1.511, 4.932, 23.871], [0.349, 2.813, 24.143], [-2.848, 2.247, 24.594], [2.956, 4.155, 24.615], [-4.059, 5.484, 25.016], [-1.468, 6.646, 25.628], [-7.155, 4.314, 25.994], [-1.211, 4.274, 26.234]]}}, {"contact_face": "(010)", "contact_strains_percent": [0.2, -4.6], "area_angstrom2": 112.7, "formula": "Ge118La45Ni54", "electron_barrier_eV": 0.33, "hole_barrier_eV": 0.32, "interface_energy_J_per_m2": -1.18, "rough_electron_barriers_at_the_semiconductors_upper_and_lower_faces_from_the_field_in_its_middle_eV": [0.48, 0.18], "depth_of_the_deepest_atom_whose_bonding_differs_from_the_bulks_angstrom": 4.2, "k_mesh": [4, 2, 1], "largest_force_eV_per_angstrom": 0.047, "relaxation_settled": true, "thickest_mixed_layer_angstrom": 5.6, "contact_atoms": 99, "contact_atoms_over_3.6_angstrom_from_the_semiconductors": 46, "structure_from_the_learned_potential": {"lattice_angstrom": [[4.013, 8.027, 0.0], [-12.04, 4.013, 0.0], [-1.995, -1.786, 41.119]], "species": ["Ni", "La", "La", "La", "La", "Ni", "Ni", "La", "Ni", "Ge", "Ni", "Ni", "Ni", "Ni", "Ge", "La", "Ni", "Ge", "Ni", "Ni", "Ni", "Ni", "Ge", "Ge", "Ge", "Ni", "La", "Ni", "Ni", "La", "Ni", "La", "Ni", "La", "La", "La", "La", "Ge", "Ge", "Ge", "Ge", "Ge", "Ge", "Ge", "Ge", "Ge", "Ge", "Ge", "Ge", "Ge", "Ge", "Ge", "Ge", "Ge", "Ge", "Ge", "Ge", "Ge", "Ge", "Ge", "Ge", "Ge", "Ge", "Ge", "Ge", "Ge", "Ge", "Ge", "Ge", "Ge", "Ge", "Ge", "Ge", "Ge", "Ge", "Ge", "Ge", "Ge", "Ge", "Ge", "Ge", "Ge", "Ge", "Ge", "Ge", "Ge", "Ge", "Ge", "Ge", "Ge", "Ge", "Ge", "Ge", "Ge", "Ge", "Ge", "Ge", "Ge", "Ge", "Ge", "Ge", "Ge", "Ge", "Ge", "Ge", "Ge", "Ge", "Ge", "Ge", "Ge", "Ge", "Ge", "Ge", "Ge", "Ge", "Ge", "Ge", "Ge", "Ge", "Ge", "Ge", "Ge", "Ge", "Ge", "Ge", "Ge", "Ge", "Ge", "Ge", "Ge", "Ge", "Ge", "Ge", "Ge", "Ge", "Ge", "Ge", "La", "Ge", "Ge", "Ge", "Ge", "Ge", "Ge", "La", "La", "La", "Ge", "Ge", "Ge", "Ge", "Ge", "La", "La", "La", "La", "Ni", "La", "La", "La", "La", "La", "La", "Ge", "Ni", "Ni", "Ni", "Ni", "Ni", "Ni", "Ni", "Ni", "Ni", "Ni", "Ni", "Ni", "Ni", "Ni", "Ni", "Ni", "Ni", "La", "La", "La", "La", "La", "La", "La", "La", "La", "La", "La", "La", "Ni", "Ni", "Ni", "Ni", "Ni", "Ni", "Ni", "Ni", "Ni", "Ni", "Ni", "Ni", "Ni", "Ni", "Ni", "Ni", "Ni", "Ni", "La", "La", "La", "La", "La", "La"], "cartesian_positions_angstrom": [[-5.124, 8.389, -16.46], [-0.128, 0.252, -16.227], [0.01, 3.864, -16.044], [-3.52, 4.528, -15.838], [-8.569, 3.453, -15.688], [-7.326, 6.64, -15.828], [-9.243, 8.116, -15.96], [-2.307, 7.452, -15.494], [-4.43, 9.098, -14.267], [0.728, 7.815, -15.247], [-4.478, 1.916, -15.091], [-6.063, 4.338, -14.702], [2.143, 6.045, -14.878], [-5.202, 6.737, -14.638], [-2.148, 2.068, -14.555], [-7.322, 9.187, -14.195], [-9.571, 6.042, -14.795], [-2.364, 10.175, -13.842], [-0.05, 5.937, -13.831], [-1.591, 4.178, -13.719], [0.138, 2.221, -13.61], [2.839, 8.06, -13.624], [-7.324, 6.024, -13.573], [-10.617, 4.227, -13.566], [-10.286, 8.041, -13.533], [-2.046, 6.032, -12.347], [-4.112, 4.036, -12.34], [2.161, 6.017, -12.39], [-1.912, 2.057, -12.207], [-4.019, 8.035, -11.942], [-5.761, 10.358, -12.388], [-0.025, 8.024, -12.137], [-9.617, 6.054, -12.325], [-7.786, 3.94, -11.371], [-0.237, 3.985, -11.118], [-7.973, 8.031, -10.914], [-0.114, 0.038, -10.958], [-2.575, 6.03, -10.05], [-5.748, 10.026, -10.043], [1.707, 6.065, -10.078], [-5.519, 2.021, -10.014], [-5.477, 5.956, -10.004], [-2.715, 2.046, -10.019], [-9.989, 5.994, -9.999], [-2.009, 8.038, -8.62], [-5.901, 4.002, -8.518], [-2.168, 4.034, -8.559], [-5.856, 7.997, -8.554], [1.853, 8.039, -8.56], [1.988, 4.048, -8.554], [-9.947, 3.987, -8.532], [-0.061, 3.985, -7.173], [3.985, 8.028, -7.202], [-7.978, 8.046, -7.182], [-7.956, 4.042, -7.116], [-3.932, 8.098, -7.071], [-0.072, 7.952, -7.082], [-4.014, 4.02, -6.981], [-0.006, 1.984, -5.717], [-0.011, 5.959, -5.679], [-8.018, 6.054, -5.703], [-8.024, 10.051, -5.723], [-4.02, 1.956, -5.664], [-4.005, 6.071, -5.656], [-4.003, 10.087, -5.662], [-6.02, 10.033, -4.257], [-10.033, 6.02, -4.257], [-6.02, 2.007, -4.257], [-6.02, 6.02, -4.257], [2.007, 6.02, -4.257], [-2.007, 2.007, -4.257], [-2.007, 6.02, -4.257], [-10.033, 4.013, -2.838], [-10.033, 8.027, -2.838], [-6.02, 4.013, -2.838], [-6.02, 8.027, -2.838], [2.007, 8.027, -2.838], [-2.007, 4.013, -2.838], [-2.007, 8.027, -2.838], [-4.013, 8.027, -1.419], [-8.027, 4.013, -1.419], [0.0, 8.027, -1.419], [-4.013, 4.013, -1.419], [-8.027, 8.027, -1.419], [0.0, 0.0, -1.419], [0.0, 4.013, -1.419], [-4.013, 10.033, 0.0], [-8.027, 6.02, 0.0], [-4.013, 2.007, 0.0], [-4.013, 6.02, 0.0], [-8.027, 10.033, 0.0], [0.0, 2.007, 0.0], [0.0, 6.02, 0.0], [-2.007, 6.02, 1.419], [-6.02, 2.007, 1.419], [2.007, 6.02, 1.419], [-2.007, 2.007, 1.419], [-6.02, 6.02, 1.419], [-6.02, 10.033, 1.419], [-10.033, 6.02, 1.419], [-2.007, 8.027, 2.838], [-6.02, 4.013, 2.838], [2.007, 8.027, 2.838], [-2.007, 4.013, 2.838], [-6.02, 8.027, 2.838], [-10.033, 4.013, 2.838], [-10.033, 8.027, 2.838], [0.0, 4.013, 4.257], [0.0, 8.027, 4.257], [-8.027, 8.027, 4.257], [0.0, 0.0, 4.257], [-4.013, 4.013, 4.257], [-4.013, 8.027, 4.257], [-8.027, 4.013, 4.257], [-0.046, 6.038, 5.72], [-4.018, 2.005, 5.67], [-7.946, 10.04, 5.682], [-0.029, 1.975, 5.701], [-3.985, 6.019, 5.629], [-4.026, 10.036, 5.726], [-8.05, 6.022, 5.688], [-5.996, 2.2, 7.12], [2.071, 6.0, 7.044], [-2.049, 1.871, 7.136], [-5.992, 6.189, 7.019], [-5.989, 10.052, 7.225], [-2.085, 6.246, 7.15], [-10.061, 5.903, 7.14], [-2.186, 4.025, 8.278], [1.986, 3.961, 8.396], [-5.68, 8.027, 8.582], [-6.146, 4.275, 8.488], [2.062, 7.877, 8.694], [-10.044, 4.002, 8.779], [-0.062, 6.991, 9.726], [-1.251, 9.339, 9.308], [-7.896, 8.074, 9.651], [-3.1, 6.715, 10.07], [-4.169, 3.709, 9.872], [-0.21, 4.29, 9.652], [-7.952, 4.109, 10.221], [3.971, 8.203, 10.382], [-2.872, 9.73, 11.111], [-0.392, 6.825, 12.223], [-5.946, 9.612, 11.35], [0.902, 9.422, 11.598], [2.048, 5.016, 11.442], [-0.209, 2.522, 11.406], [-7.875, 6.541, 11.679], [-4.074, 4.574, 12.44], [-5.496, 6.773, 12.603], [3.528, 7.321, 12.807], [-7.035, 3.891, 13.212], [-2.712, 7.979, 13.602], [-10.271, 5.37, 13.281], [-1.276, 4.333, 13.596], [-5.179, 8.541, 14.319], [1.233, 6.52, 14.913], [-7.718, 7.1, 15.087], [-6.921, 10.348, 15.233], [-1.132, 1.491, 15.367], [-4.486, 2.339, 15.462], [-4.39, 5.793, 15.542], [-3.785, 10.177, 15.646], [-9.035, 4.31, 15.799], [-1.299, 6.17, 15.998], [-10.461, 6.246, 15.852], [0.138, 4.147, 15.99], [-2.483, 8.213, 16.294], [-9.596, 8.258, 16.869], [-0.164, 8.119, 17.003], [-6.708, 4.175, 16.591], [-11.265, 4.319, 17.084], [-2.167, 4.102, 16.815], [-4.888, 8.314, 16.891], [2.257, 8.21, 17.521], [-4.496, 4.149, 17.813], [-7.224, 8.198, 17.606], [-8.476, 10.252, 17.546], [-3.12, 2.141, 17.796], [-5.858, 6.195, 17.742], [-0.132, 2.671, 18.409], [-2.782, 6.495, 18.473], [-5.532, 10.446, 18.395], [-8.626, 5.676, 18.281], [0.67, 5.882, 18.31], [-2.172, 9.95, 18.461], [-8.123, 11.831, 20.072], [-2.785, 3.85, 20.323], [-5.381, 7.743, 20.265], [0.47, 8.593, 20.21], [-6.04, 4.454, 20.427], [-8.792, 8.546, 20.094], [0.289, 4.111, 20.775], [-2.444, 8.177, 20.944], [-9.111, 4.15, 20.831], [-10.423, 6.138, 20.867], [-1.083, 6.158, 20.884], [-3.793, 10.159, 21.007], [1.26, 6.098, 21.631], [-5.521, 2.199, 21.962], [-7.916, 6.221, 21.404], [-0.839, 2.08, 21.536], [-3.398, 6.122, 21.847], [-6.153, 10.143, 21.627], [-3.115, 2.168, 22.585], [-5.695, 6.144, 22.742], [-8.487, 10.077, 22.485], [2.111, 8.118, 22.518], [-4.359, 4.157, 22.938], [-6.998, 8.187, 22.734], [-1.063, 4.445, 23.159], [-4.178, 8.444, 23.394], [-11.241, 4.372, 23.167], [-9.569, 7.452, 23.256], [-0.841, 7.914, 23.286], [-7.691, 4.091, 23.344]]}, "structure_relaxed_in_r2scan": {"lattice_angstrom": [[4.013, 8.027, 0.0], [-12.04, 4.013, 0.0], [-1.863, -1.803, 41.241]], "species": ["Ni", "La", "La", "La", "La", "Ni", "Ni", "La", "Ni", "Ge", "Ni", "Ni", "Ni", "Ni", "Ge", "La", "Ni", "Ge", "Ni", "Ni", "Ni", "Ni", "Ge", "Ge", "Ge", "Ni", "La", "Ni", "Ni", "La", "Ni", "La", "Ni", "La", "La", "La", "La", "Ge", "Ge", "Ge", "Ge", "Ge", "Ge", "Ge", "Ge", "Ge", "Ge", "Ge", "Ge", "Ge", "Ge", "Ge", "Ge", "Ge", "Ge", "Ge", "Ge", "Ge", "Ge", "Ge", "Ge", "Ge", "Ge", "Ge", "Ge", "Ge", "Ge", "Ge", "Ge", "Ge", "Ge", "Ge", "Ge", "Ge", "Ge", "Ge", "Ge", "Ge", "Ge", "Ge", "Ge", "Ge", "Ge", "Ge", "Ge", "Ge", "Ge", "Ge", "Ge", "Ge", "Ge", "Ge", "Ge", "Ge", "Ge", "Ge", "Ge", "Ge", "Ge", "Ge", "Ge", "Ge", "Ge", "Ge", "Ge", "Ge", "Ge", "Ge", "Ge", "Ge", "Ge", "Ge", "Ge", "Ge", "Ge", "Ge", "Ge", "Ge", "Ge", "Ge", "Ge", "Ge", "Ge", "Ge", "Ge", "Ge", "Ge", "Ge", "Ge", "Ge", "Ge", "Ge", "Ge", "Ge", "Ge", "Ge", "Ge", "La", "Ge", "Ge", "Ge", "Ge", "Ge", "Ge", "La", "La", "La", "Ge", "Ge", "Ge", "Ge", "Ge", "La", "La", "La", "La", "Ni", "La", "La", "La", "La", "La", "La", "Ge", "Ni", "Ni", "Ni", "Ni", "Ni", "Ni", "Ni", "Ni", "Ni", "Ni", "Ni", "Ni", "Ni", "Ni", "Ni", "Ni", "Ni", "La", "La", "La", "La", "La", "La", "La", "La", "La", "La", "La", "La", "Ni", "Ni", "Ni", "Ni", "Ni", "Ni", "Ni", "Ni", "Ni", "Ni", "Ni", "Ni", "Ni", "Ni", "Ni", "Ni", "Ni", "Ni", "La", "La", "La", "La", "La", "La"], "cartesian_positions_angstrom": [[-5.238, 8.467, -16.525], [-0.212, 0.195, -16.248], [0.046, 3.807, -16.085], [-3.402, 4.604, -15.784], [-8.576, 3.57, -15.546], [-7.433, 6.695, -15.822], [-9.33, 8.148, -15.946], [-2.362, 7.558, -15.594], [-4.502, 9.166, -14.372], [0.662, 7.892, -15.222], [-4.522, 2.021, -15.06], [-6.023, 4.357, -14.477], [2.034, 6.066, -14.847], [-5.238, 6.729, -14.749], [-2.159, 2.095, -14.557], [-7.408, 9.245, -14.199], [-9.659, 6.081, -14.794], [-2.419, 10.139, -13.794], [-0.179, 5.993, -13.875], [-1.568, 4.156, -13.605], [0.094, 2.232, -13.56], [2.741, 8.086, -13.572], [-7.316, 6.1, -13.507], [-10.726, 4.223, -13.573], [-10.366, 8.06, -13.481], [-2.094, 6.024, -12.323], [-4.193, 3.961, -12.346], [2.07, 6.042, -12.348], [-2.003, 2.014, -12.166], [-4.292, 7.8, -12.181], [-5.709, 10.379, -12.422], [-0.173, 8.028, -12.103], [-9.58, 6.013, -12.345], [-7.783, 3.902, -11.36], [-0.29, 3.93, -11.07], [-8.084, 8.034, -10.934], [-0.172, 0.0, -10.939], [-2.651, 6.078, -10.033], [-5.808, 9.985, -10.102], [1.542, 6.076, -10.046], [-5.444, 2.037, -9.931], [-5.449, 5.948, -9.931], [-2.752, 2.027, -9.949], [-10.092, 5.968, -10.024], [-2.017, 8.041, -8.581], [-5.908, 4.001, -8.453], [-2.184, 4.058, -8.532], [-5.891, 8.016, -8.558], [1.867, 8.021, -8.505], [1.964, 4.031, -8.548], [-9.973, 3.949, -8.559], [-0.066, 3.99, -7.148], [3.999, 8.018, -7.16], [-7.999, 8.038, -7.166], [-7.996, 4.023, -7.109], [-3.961, 8.101, -7.074], [-0.075, 7.956, -7.055], [-4.017, 4.024, -6.945], [-0.008, 1.988, -5.709], [-0.007, 5.967, -5.666], [-8.023, 6.04, -5.705], [-8.024, 10.036, -5.712], [-4.018, 1.958, -5.648], [-4.006, 6.082, -5.648], [-4.008, 10.075, -5.655], [-6.02, 10.033, -4.257], [-10.033, 6.02, -4.257], [-6.02, 2.007, -4.257], [-6.02, 6.02, -4.257], [2.007, 6.02, -4.257], [-2.007, 2.007, -4.257], [-2.007, 6.02, -4.257], [-10.033, 4.013, -2.838], [-10.033, 8.027, -2.838], [-6.02, 4.013, -2.838], [-6.02, 8.027, -2.838], [2.007, 8.027, -2.838], [-2.007, 4.013, -2.838], [-2.007, 8.027, -2.838], [-4.013, 8.027, -1.419], [-8.027, 4.013, -1.419], [0.0, 8.027, -1.419], [-4.013, 4.013, -1.419], [-8.027, 8.027, -1.419], [0.0, 0.0, -1.419], [0.0, 4.013, -1.419], [-4.013, 10.033, 0.0], [-8.027, 6.02, 0.0], [-4.013, 2.007, 0.0], [-4.013, 6.02, 0.0], [-8.027, 10.033, 0.0], [0.0, 2.007, 0.0], [0.0, 6.02, 0.0], [-2.007, 6.02, 1.419], [-6.02, 2.007, 1.419], [2.007, 6.02, 1.419], [-2.007, 2.007, 1.419], [-6.02, 6.02, 1.419], [-6.02, 10.033, 1.419], [-10.033, 6.02, 1.419], [-2.007, 8.027, 2.838], [-6.02, 4.013, 2.838], [2.007, 8.027, 2.838], [-2.007, 4.013, 2.838], [-6.02, 8.027, 2.838], [-10.033, 4.013, 2.838], [-10.033, 8.027, 2.838], [0.0, 4.013, 4.257], [0.0, 8.027, 4.257], [-8.027, 8.027, 4.257], [0.0, 0.0, 4.257], [-4.013, 4.013, 4.257], [-4.013, 8.027, 4.257], [-8.027, 4.013, 4.257], [-0.065, 6.037, 5.705], [-4.031, 2.014, 5.67], [-7.97, 10.035, 5.662], [-0.024, 1.972, 5.697], [-3.986, 6.01, 5.631], [-4.014, 10.039, 5.721], [-8.059, 6.019, 5.677], [-5.998, 2.227, 7.134], [2.046, 5.99, 7.014], [-2.049, 1.907, 7.118], [-6.012, 6.175, 7.001], [-6.011, 10.043, 7.164], [-2.078, 6.269, 7.144], [-10.067, 5.914, 7.136], [-2.158, 4.052, 8.294], [1.954, 3.969, 8.392], [-5.695, 8.033, 8.52], [-6.152, 4.3, 8.524], [2.056, 7.886, 8.608], [-10.027, 3.971, 8.721], [-0.073, 7.045, 9.676], [-1.21, 9.362, 9.288], [-7.906, 8.143, 9.574], [-3.086, 6.773, 10.049], [-4.148, 3.734, 9.875], [-0.205, 4.307, 9.732], [-7.98, 3.997, 10.216], [3.969, 8.158, 10.285], [-2.9, 9.757, 11.027], [-0.27, 6.884, 12.203], [-5.914, 9.57, 11.296], [1.016, 9.434, 11.46], [2.136, 4.988, 11.478], [-0.118, 2.445, 11.414], [-7.711, 6.876, 11.813], [-4.015, 4.594, 12.416], [-5.387, 6.874, 12.674], [3.681, 7.284, 12.708], [-6.932, 4.029, 13.145], [-2.63, 8.092, 13.532], [-9.932, 5.213, 12.834], [-1.215, 4.384, 13.471], [-5.026, 8.58, 14.462], [1.343, 6.622, 14.839], [-7.723, 7.184, 15.002], [-6.782, 10.44, 15.202], [-0.817, 1.541, 15.145], [-4.307, 2.295, 15.359], [-4.412, 5.807, 15.539], [-3.616, 10.294, 15.625], [-8.905, 4.406, 15.758], [-1.212, 6.219, 15.905], [-10.359, 6.329, 15.7], [0.261, 4.224, 15.9], [-2.483, 8.207, 16.24], [-9.502, 8.364, 16.788], [-0.107, 8.192, 16.962], [-6.648, 4.196, 16.761], [-11.16, 4.394, 17.018], [-2.12, 4.108, 16.618], [-4.816, 8.321, 16.956], [2.358, 8.326, 17.391], [-4.371, 4.19, 17.829], [-7.185, 8.225, 17.616], [-8.355, 10.347, 17.572], [-3.05, 2.19, 17.845], [-5.77, 6.25, 17.866], [-0.182, 2.785, 18.286], [-2.612, 6.423, 18.394], [-5.401, 10.454, 18.363], [-8.646, 5.794, 18.217], [0.852, 5.991, 18.174], [-2.018, 9.926, 18.44], [-8.015, 11.979, 20.059], [-2.766, 3.809, 20.439], [-5.23, 7.801, 20.378], [0.532, 8.522, 20.36], [-6.096, 4.488, 20.45], [-8.735, 8.616, 20.162], [0.312, 4.159, 20.694], [-2.365, 8.211, 21.051], [-9.043, 4.181, 20.866], [-10.33, 6.218, 20.897], [-1.095, 6.15, 20.918], [-3.704, 10.207, 21.075], [1.266, 6.13, 21.672], [-5.451, 2.229, 22.067], [-7.885, 6.242, 21.549], [-0.727, 2.145, 21.63], [-3.33, 6.189, 22.003], [-6.066, 10.168, 21.699], [-3.012, 2.246, 22.682], [-5.665, 6.202, 22.783], [-8.445, 10.104, 22.464], [2.195, 8.158, 22.583], [-4.332, 4.203, 22.981], [-6.973, 8.241, 22.815], [-1.05, 4.508, 23.249], [-4.141, 8.525, 23.533], [-11.127, 4.32, 23.204], [-9.591, 7.432, 23.309], [-0.787, 7.971, 23.451], [-7.578, 4.138, 23.521]]}}], "notes_on_the_results": {"notes": ["at electron barriers under 0.28 eV the Fermi level is inside r²SCAN's own conduction band, whose electrons may hold the barrier up", "at hole barriers under 0.02 eV the Fermi level is inside r²SCAN's own valence band, whose holes may hold the barrier up", "in all of its cells the two crystals have mixed, so the interface isn't abrupt: the barrier there is that of the mixed layer found, and not of the contact's own crystal and face, and the interface energy includes the heat of that reaction, as far as this thin cell and short search let it go", "the search could add or remove atoms at the chemical potentials given, as if from a reservoir, and the interface energy includes what that gained; had the two crystals been their only source, with pure elements left over, the same cells would give −0.95 J/m², or less if those elements reacted in turn"]}, "run_times": ["structure search with the learned potential PET-MAD, 2 runs (91 to 217 atoms): 665 to 1,330 s each on 16 vCPUs (AMD EPYC).", "r²SCAN relaxation in our DFT code (91 atoms): 160 s on 16 vCPUs (AMD EPYC).", "r²SCAN single point in our DFT code (91 atoms): 873 s on 16 vCPUs (AMD EPYC).", "r²SCAN relaxation in our DFT code (217 atoms): 735 s on 60 vCPUs (Intel Xeon).", "r²SCAN single point in our DFT code (217 atoms): 347 s on 60 vCPUs (AMD EPYC)."]}